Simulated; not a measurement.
{"formula": "FeTiO3", "space_group": "P1", "property": "relaxed structure and ground state", "method": {"name": "PBE+U (U = 3.5 eV on Fe)", "program": "dft", "in_general": "The crystal is relaxed with density functional theory in a plane-wave PAW code, using PBE+U, with spin. That is PBE, a GGA functional, with Dudarev's U of 2.4 eV on V, 2.8 eV on Cr, 3.9 eV on Mn, 3.5 eV on Fe, 3.32 eV on Co, 6.2 eV on Ni, 4.38 eV on Mo and 6.2 eV on W. DFT starts from a learned potential's guess (PET-MAD or PET-OMat) where that lies near the starting structure, and from the starting structure too where the guess goes far. A few collinear magnetic orders are tried wherever a moment survives, and the relaxation keeps the starting symmetry unless such an order, or an order of the orbitals, lowers it. All this is at 0 K, for perfectly ordered crystals, without zero-point energy, spin–orbit coupling or long-range dispersion forces. Each U acts on the metal's d orbitals, made orthogonal to its neighbours' orbitals. The values are those that Wang et al. use (2021, Sci. Rep. 11, 15496), but we refitted V's, Cr's and Fe's to measured enthalpies, since theirs act on other orbitals and are too strong on these. With a U the d electrons can settle in several states. So where a magnetic ion's electrons have a choice of orbitals, or a magnet has little or no gap, the DFT code searches for the lowest state within the cell. Where its orbitals have less symmetry than the crystal, the atoms are free to follow.", "caveats": ["The reference energies of O₂, F₂, Cl₂ and each metal with a U, and most values of U, were fitted to measured formation enthalpies, which may have included this crystal's."]}, "caution": "Some of these results are doubtful; see the notes after them.", "structure": {"cell": {"a": 5.111, "b": 5.142, "c": 5.577, "alpha": 63.35, "beta": 89.96, "gamma": 60.27}, "sites": [["Fe", "1a", 0, 0, 0], ["Fe", "1a", 0.2949, 0.4194, 0.8723], ["Ti", "1a", 0.5049, 0.9995, 0.5006], ["Ti", "1a", 0.7929, 0.4204, 0.3715], ["O", "1a", 0.0915, 0.2228, 0.2062], ["O", "1a", 0.2152, 0.1956, 0.6793], ["O", "1a", 0.4335, 0.4892, 0.1967], ["O", "1a", 0.5995, 0.5467, 0.6648], ["O", "1a", 0.7116, 0.8739, 0.2051], ["O", "1a", 0.8674, 0.9353, 0.6649]], "relaxed_in": "PBE+U (U = 3.5 eV on Fe)", "starting_structure": "a measured one from the Crystallography Open Database", "before_relaxation": {"space_group": "R-3", "cell": {"a": 5.088, "c": 14.091}, "sites": [["Fe", "6c", 0, 0, 0.1446], ["Ti", "6c", 0, 0, 0.3536], ["O", "18f", 0.0162, 0.373, 0.9217]]}}, "values": {"volume_Å3_per_atom": 10.9, "density_g_per_cm3": 4.62, "formation_energy_eV_per_atom": -2.664, "band_gap_eV": 2.16, "least_direct_gap_eV": 2.21, "magnetic_order": "antiferromagnetic", "net_spin_moment_μB_per_formula_unit": 0.0, "largest_atomic_spin_moment_μB": 3.38}, "measured": ["Measured at an unlisted temperature, in space group R-3: a = 5.088 Å and c = 14.091 Å (Yamanaka et al., Physics and Chemistry of Minerals, 2007; COD 9010912). The relaxed volume is 3.5% larger. The relaxed crystal is less symmetric than the measured one: its cell's shape differs by strains of up to 1.4%, and its atoms are displaced by up to 0.05 Å."], "notes_on_the_results": {"notes": ["Relaxed FeTiO₃: space group P1, which is within 0.1 Å of space group P-1, 10 atoms in the primitive cell, 10.90 Å³ per atom, 4.62 g/cm³", "The crystal began in space group R-3 with 10 atoms in the primitive cell, and lost some of that symmetry.", "Neighbours: Fe1 and Fe2 have 6 O at 2.05 to 2.29 Å [FeO₆ octahedron, uneven bonds, angles 75 to 102°]. Ti1 and Ti2 have 6 O at 1.86 to 2.17 Å [TiO₆ octahedron, uneven bonds, angles 79 to 104°]. O1 has 2 Ti at 1.87 and 2.09 Å and 2 Fe at 2.14 and 2.22 Å. O2, O3, O4 and O6 have 2 Ti (1 at 1.86 to 1.90 and 1 at 2.09 to 2.17 Å) and 2 Fe at 2.06 to 2.27 Å. O5 has 2 Ti at 1.89 and 2.13 Å and 2 Fe at 2.05 and 2.29 Å. The shortest Fe–Ti distance is 3.00 Å, Fe–Fe 3.01 Å and Ti–Ti 3.02 Å.", "Formation energy: −2.664 eV per atom, from Fe's fitted energy, hcp Ti (space group P6_3/mmc) and O₂'s fitted energy.", "Magnetism: antiferromagnetic, with no net moment. Spins are parallel out to 3.02 Å, and opposed in all of the Fe1–Fe2 pairs at 3.05 Å and in none at 4.17 Å. The spins form (110) layers 1.2 to 3.0 Å apart, two up and two down. The moments within atomic spheres, whose radii are about 0.4 of each atom's shortest bond and so grow with it, are Fe2 ±3.38, Fe1 ±3.37, O3 ±0.04, O6 ±0.03, O5 ±0.04 μB.", "This is the lowest state found from 17 collinear starts. On the structure relaxed from parallel spins, rougher runs with fewer k-points give the states these energies in meV per Fe, by the share of pairs that are opposed: this order (none of Fe1–Fe2 at 3.01 Å, all at 3.08 Å, none at 4.16 Å, all of Fe2–Fe2 at 5.12 Å and half at 5.14 Å), −5.9; none of Fe1–Fe2 at 3.01 Å, all at 3.08 Å, all at 4.16 Å, all of Fe2–Fe2 at 5.12 Å and half at 5.14 Å, −5.4; none of Fe1–Fe2 at 3.01 Å, none at 3.08 Å, all at 4.16 Å, none of Fe2–Fe2 at 5.12 Å and none at 5.14 Å, −3.9; parallel, 0; all of Fe1–Fe2 at 3.01 Å, all at 3.08 Å, all at 4.16 Å, none of Fe2–Fe2 at 5.12 Å and none at 5.14 Å, +1.6. With each relaxed and with the full k-points, this state lies 6.7 meV per Fe below parallel spins. The list leaves out further states, from −2.9 up.", "Occupations of the d shells' natural orbitals, out of 1 for each spin, with U = 3.5 eV on Fe: Fe2, majority 1.00 × 2, 0.99 × 3 and minority 0.97, 0.13, 0.09, 0.04 × 2; Fe1, majority 1.00 × 2, 0.99 × 3 and minority 0.97, 0.13, 0.09, 0.04 × 2.", "These electrons may settle in several states, and this is the lowest that a search found in this cell. Their orbitals have less symmetry than the starting structure, and the atoms were free to follow. A run that starts from free atoms' orbitals, with high parallel spins, ends instead in a metal. That lies 122 meV per atom above the lowest state that a search of the orbitals finds, with both on a starting guess that a learned potential had relaxed and DFT hadn't.", "Band gap (PBE+U): 2.16 eV, indirect. The least direct gap is 2.21 eV. That is in the zone of the magnetic cell, which is twice as large as the crystal's primitive cell and folds its bands."]}, "run_times": {"this_calculation": ["PBE+U single point, 29 runs: from 6 s to 3.6 min (both of those: 10 atoms, 98 k-points, spin-polarised) on 4 vCPUs, summing to 18 min.", "PBE+U single point (20 atoms, 32 k-points, spin-polarised, light settings): 47 s on 16 vCPUs (AMD EPYC).", "PBE+U search for the lowest filling of the orbitals, 3 runs (spin-polarised, light settings): from 25 s (20 atoms, 18 k-points) to 69 s (10 atoms, 25 k-points) on 4 vCPUs, summing to 2.7 min.", "PBE+U relaxation (10 atoms, 98 k-points, spin-polarised, 18 steps): 15 min on 4 vCPUs (Intel Xeon).", "PBE+U relaxation, 4 runs (spin-polarised): from 62 s (10 atoms, 100 k-points, 6 steps) to 11 min (20 atoms, 196 k-points, 8 steps) on 16 vCPUs, summing to 19 min.", "PBE+U single point with band energies, 2 runs (20 atoms, 196 k-points, spin-polarised): 29 s (bands at 37 k-points) and 99 s (bands at 134 k-points) on 16 vCPUs (AMD EPYC).", "Together these used 8.3 vCPU-hours."]}}